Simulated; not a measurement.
{"formula": "Li2CuF4", "space_group": "P4_122", "property": "orbital make-up of the electronic states", "method": {"name": "r²SCAN+U (U = 3 eV on Cu), with Löwdin's projections of the states", "program": "our DFT code", "known_error": "In our tests on eleven compounds of Cr to Ni, VASP's U, which acts on other orbitals than our DFT code's, gave the d states 1 to 9 points more of the valence edge, in one made the lowest empty state another band's, and moved the d states' centre up by up to 0.4 eV and the anion's p down by up to 0.6 in the five where those were compared, while another choice of orbitals often changes a share by 10 to 60% of itself."}, "notes": ["Our DFT code projects the states on free atoms' orbitals, made orthogonal by Löwdin's method, and our own script averages over energy, so counts and shares are approximate.", "A shell's centre is the mean energy of the middle 80% of its filled states, over all its element's atoms, and its marks are the means around their 10% and 90% points. Its count includes its share of the bonds, so a formally empty shell has one too.", "What a shell has below the lowest energy that is counted, as in the 2s bands of N, O and F, is left out, so its count can be short.", "Energies are from the valence-band top, and states are counted down to −12 eV. A shell may have gaps between its marks, so its centre is a mean and needn't be a level. Weight in a distant band can pull a mark far out, and the centre too.", "The U lowers the filled states of the shell that it acts on and raises the empty ones, so these figures depend on its size.", "The shares of the highest filled and the lowest empty state are means over any states that are degenerate with them. Those within 0.3 eV can differ, since a flatter band nearby can outweigh that state.", "The rest of the states lies in shells that aren't named, such as most elements' outer s, or in no orbital, as between the atoms. Most metals' empty p shells aren't projected on, so their neighbours' counts and shares take in part of that weight.", "The remaining notes are on the crystal's structure and ground state.", "In our tests on five chlorides and bromides, the gap in r²SCAN with a U was up to 1.5 eV too narrow. We have tested no fluoride, whose gap may be several eV too narrow.", "r²SCAN+U can choose the wrong magnetic order, or give one to a crystal that really has none."], "caution": "The crystal's structure or ground state is in some doubt; see the notes after the results.", "values": {"filled_shells": {"Cu 3d": {"electrons_per_atom": 9.1, "centre_eV": -2.63, "lower_mark_eV": -5.0, "upper_mark_eV": -0.5}, "F 2p": {"electrons_per_atom": 5.8, "centre_eV": -2.78, "lower_mark_eV": -4.5, "upper_mark_eV": -1.2}}, "shares_within_0.3_eV_of_the_valence_band_top_percent": {"Cu 3d": 59, "F 2p": 39, "the rest": 2}, "shares_within_0.3_eV_of_the_conduction_band_bottom_percent": {"Cu 3d": 78, "F 2p": 19, "the rest": 3}, "shares_of_the_highest_filled_state_percent": {"Cu 3d": 59, "F 2p": 39, "the rest": 2}, "shares_of_the_lowest_empty_state_percent": {"Cu 3d": 78, "F 2p": 19, "the rest": 3}}, "structure": {"cell": {"a": 5.705, "c": 8.812}, "sites": [["Li", "4a", 0, 0.235, 0], ["Li", "4c", 0.2543, 0.2543, 0.375], ["Cu", "4b", 0.5, 0.2361, 0], ["F", "8d", 0.0072, 0.2543, 0.7592], ["F", "8d", 0.2558, 0.4711, 0.0045]], "relaxed_in": "r²SCAN+U (U = 3 eV on Cu)", "starting_structure": "a calculated one from the Alexandria database"}, "ground_state": {"method": "r²SCAN+U", "program": "our DFT code", "energy_above_hull_meV_per_atom": 3, "magnetic_order": "antiferromagnetic"}, "notes_on_the_results": {"notes": ["The remaining notes are on the crystal's structure and ground state.", "The electrons with a U may settle in several states, and this is the lowest that a search found in this cell."]}, "run_times": {"this_property": ["Our DFT code, r²SCAN+U single point with density of states (56 atoms, 3×3×3 k-mesh, 7×7×7 k-mesh for the density of states, spin-polarised): 2.3 min on 16 vCPUs (Intel Xeon)."]}}